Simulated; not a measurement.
{"formula": "FePtAu2", "space_group": "P4mm", "property": "band gap", "method": {"name": "HSE06, without phonons or spin–orbit coupling", "program": "dft", "known_error": "In our tests HSE06 closed several narrow gaps, of up to 0.3 eV, and an optical one of 0.75 eV. A zero can also be false where the real crystal has a lower symmetry."}, "notes": ["The remaining notes are on the crystal's structure and ground state.", "r²SCAN puts the magnetic metals Cr, Fe and Co too low in energy beside many of their compounds, so one that has been made can seem unstable, most of all where that element is among its competing phases.", "r²SCAN can give a metal moments that are too large, or that the real one lacks, and can choose the wrong order."], "structure": {"cell": {"a": 2.817, "c": 7.94}, "sites": [["Fe", "1a", 0, 0, 0], ["Pt", "1b", 0.5, 0.5, 0.2145], ["Au", "1a", 0, 0, 0.4826], ["Au", "1b", 0.5, 0.5, 0.7606]], "relaxed_in": "r²SCAN", "starting_structure": "a calculated one from the Alexandria database"}, "values": {"band_gap_eV": 0.0}, "ground_state": {"method": "r²SCAN", "program": "dft", "energy_above_hull_meV_per_atom": 87, "band_gap_eV": 0.0, "band_gap_with_spin_orbit_eV": 0.0, "magnetic_order": "ferromagnetic"}, "notes_on_the_results": {"notes": ["Neither spin has a gap at the Fermi level in HSE06."]}, "run_times": {"this_property": ["HSE06 single point with band energies (4 atoms, 288 k-points, bands at 8 k-points, spin-polarised): 94 s on 16 vCPUs (Intel Xeon).", "HSE06 single point (4 atoms, 288 k-points, spin-polarised): 40 s on 16 vCPUs (AMD EPYC).", "Together these used 36 vCPU-minutes."]}}